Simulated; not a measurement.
{"formula": "Rb2AgHgF6", "space_group": "Fm-3m", "property": "Bader charges", "method": {"name": "r²SCAN, with Bader's analysis of the density", "program": "our DFT code", "known_error": "In our tests on over 100 crystals, our DFT code's and VASP's mean charges of an element differed by 0.01 e in the median, and by about 0.3 e at most, in perchlorates, where our DFT code's match a calculation with all the electrons."}, "notes": ["A Bader charge is not an oxidation state: in a salt it's usually smaller, and in an alloy it also counts how the atoms share the space.", "Our own script averages the atoms' charges, and gives any maximum of the density on a bond between two like atoms of a non-metal or metalloid to those atoms.", "Electrons between the atoms, as in an electride, count as an atom's unless the density has a maximum there.", "The values leave out spin–orbit coupling.", "The remaining notes are on the crystal's structure and ground state.", "Without a U, r²SCAN can turn an insulating oxide or halide with moments into a metal.", "r²SCAN can give a metal moments that are too large, or that the real one lacks, and can choose the wrong order."], "caution": "The crystal's structure or ground state is in some doubt; see the notes after the results.", "structure": {"cell": {"a": 8.895}, "sites": [["Rb", "8c", 0.25, 0.25, 0.25], ["Ag", "4a", 0, 0, 0], ["Hg", "4b", 0.5, 0.5, 0.5], ["F", "24e", 0.2475, 0, 0]], "relaxed_in": "r²SCAN", "starting_structure": "a calculated one from the Open Quantum Materials Database"}, "values": {"mean_charges_e": {"Rb": 0.92, "Ag": 1.18, "Hg": 1.34, "F": -0.73}, "mean_basin_volumes_Å3": {"Rb": 26.1, "Ag": 14.7, "Hg": 16.9, "F": 15.3}}, "ground_state": {"method": "r²SCAN", "program": "our DFT code", "energy_above_hull_meV_per_atom": 24, "magnetic_order": "antiferromagnetic"}, "notes_on_the_results": {"notes": ["The remaining notes are on the crystal's structure and ground state.", "The Ag ions lie on a symmetry axis and, by a rough count from the net moment, may have their d level partly filled. Uniform strains that split it led to no clearly lower state, but no run started from a Jahn–Teller distortion that alternates from ion to ion. So r²SCAN could have missed a gap that needs such a distortion, or an order of the orbitals or charges."]}, "run_times": {"this_property": ["Our DFT code, r²SCAN single point with Bader charges (20 atoms, 256 k-points, spin-polarised): 24 s on 16 vCPUs (Intel Xeon)."]}}